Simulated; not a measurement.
{"formula": "Ba2MgZn3", "space_group": "Cmcm", "property": "Bader charges", "method": {"name": "r²SCAN, with Bader's analysis of the density", "program": "our DFT code", "known_error": "In our tests on over 100 crystals, our DFT code's and VASP's mean charges of an element differed by 0.01 e in the median, and by about 0.3 e at most, in perchlorates, where our DFT code's match a calculation with all the electrons."}, "notes": ["Sites are numbered by element in the order of the structure's list, and are given only where an element's atoms differ by 0.05 e or more.", "A Bader charge is not an oxidation state: in a salt it's usually smaller, and in an alloy it also counts how the atoms share the space.", "Our own script averages the atoms' charges, and gives any maximum of the density on a bond between two like atoms of a non-metal or metalloid to those atoms.", "Electrons between the atoms, as in an electride, count as an atom's unless the density has a maximum there."], "structure": {"cell": {"a": 16.341, "b": 8.055, "c": 5.347}, "sites": [["Ba", "8g", 0.1593, 0.3162, 0.25], ["Mg", "4c", 0, 0.674, 0.25], ["Zn", "4a", 0, 0, 0], ["Zn", "8g", 0.1316, 0.9169, 0.25]], "relaxed_in": "r²SCAN", "starting_structure": "a calculated one from the Alexandria database"}, "values": {"mean_charges_e": {"Ba": 1.03, "Mg": 0.35, "Zn": -0.8}, "charges_of_unlike_sites_e": {"Zn1": -0.5, "Zn2": -0.95}, "mean_basin_volumes_Å3": {"Ba": 33.1, "Mg": 25.7, "Zn": 28.0}}, "ground_state": {"method": "r²SCAN", "program": "our DFT code", "energy_above_hull_meV_per_atom": 42, "magnetic_order": "none"}, "run_times": {"this_property": ["Our DFT code, r²SCAN single point with Bader charges (12 atoms, 240 k-points): 52 s on 4 vCPUs (AMD EPYC)."]}}